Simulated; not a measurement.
{"formula": "GdAgGe", "space_group": "P-62m", "property": "sound speeds, the Debye temperature, and rough estimates of the thermal conductivity", "method": {"name": "Christoffel's equation for sound, starting from the crystal as relaxed in revPBE", "program": "dft", "run_in": "revPBE", "by_quantity": ["Debye temperature, longitudinal speed of sound, transverse speed of sound: revPBE, from the elastic constants"], "in_general": "The elastic constants, from strained cells in the ground state's own method, give the speeds and the Debye temperature. Cahill's model gives the conductivity of a glass, and Slack's formula a rough one for the crystal, with no scattering calculated and the anharmonicity guessed from Poisson's ratio. In our test on 51 measured crystals, with r²SCAN's elastic constants, Slack's was typically off by a factor of 2.6, either way. The ground state's own program gives the stresses. Our own scripts fit the elastic constants to them, and apply the published formulas."}, "structure": {"cell": {"a": 7.295, "c": 4.294}, "sites": [["Gd", "3f", 0.4155, 0, 0], ["Ag", "3g", 0.7496, 0, 0.5], ["Ge", "1a", 0, 0, 0], ["Ge", "2d", "1/3", "2/3", 0.5]], "relaxed_in": "revPBE", "starting_structure": "a measured one from the Crystallography Open Database"}, "values": {"longitudinal_sound_speed_of_a_polycrystal_in_km/s": 3.94, "shear_sound_speed_of_a_polycrystal_in_km/s": 2.29, "Debye_mean_of_the_sound_speeds_in_km/s": 2.54, "highest_sound_speed_in_any_direction_in_km/s": 4.09, "lowest_sound_speed_in_any_direction_in_km/s": 2.07, "acoustic_impedance_of_a_polycrystal_in_MRayl": 33.5, "Debye_temperature_from_the_elastic_constants_in_K": 270, "least_lattice_thermal_conductivity_at_300_K_by_Cahill's_model_in_W/(m_K)": 0.57, "lattice_thermal_conductivity_at_300_K_by_Slack's_formula_in_W/(m_K)": null}, "notes_on_the_results": {"notes": ["Sound, from the elastic constants by the DFT code's revPBE: in a polycrystal 3.94 km/s lengthwise and 2.29 in shear, from a bulk modulus of 72.6 GPa, a shear modulus of 44.7 GPa and a density of 8.50 g/cm³. Its acoustic impedance is 33.5 MRayl.", "The three waves' speeds in km/s are 3.80, 2.52 and 2.22 along a; 3.85, 2.52 and 2.52 along c. Over all directions they range from 2.07 to 4.09.", "Debye temperature: 270 K, from a mean speed of 2.54 km/s, which is over the single crystal's directions and weights the slowest waves most.", "Cahill's model gives 0.57 W/(m K) at 300 K for the conductivity that its lattice would have as a glass, which is roughly the least that it could have.", "In revPBE it is a metal, whose electrons carry and scatter heat, so Slack's estimate is left out."]}, "run_times": {"this_calculation": ["revPBE relaxation in a fixed cell for the elastic constants, 9 runs (18 atoms, 308 k-points, spin-polarised): from 4.4 min (5 steps) to 45 min (4 steps) on 16 vCPUs, summing to 2.1 h."]}}